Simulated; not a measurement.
{"formula": "La2Cu2Al", "space_group": "Immm", "property": "orbital make-up of the electronic states", "method": {"name": "r²SCAN, with Löwdin's projections of the states", "program": "our DFT code", "known_error": "In our tests on 61 crystals, our DFT code and VASP agreed within 0.05 eV on a centre and 1 point on a share nine times in ten, but another choice of orbitals often changes a share by 10 to 60% of itself, and typically moves a centre by 0.1 eV, or by 0.3 for an early metal's d and 0.7 for a metal's p."}, "notes": ["Our DFT code projects the states on free atoms' orbitals, made orthogonal by Löwdin's method, and our own script averages over energy, so counts and shares are approximate.", "A shell's centre is the mean energy of the middle 80% of its filled states, over all its element's atoms, and its marks are the means around their 10% and 90% points. Its count includes its share of the bonds, so a formally empty shell has one too.", "Energies are from the Fermi level, and states are counted down to −12 eV, or −17 for La 5d and Al 3p. A shell may have gaps between its marks, so its centre is a mean and needn't be a level. Weight in a distant band can pull a mark far out, and the centre too.", "Densities of states are of both spins, and are converged to about 5%, except beside narrow peaks and in dips. Those at the Fermi level are averaged over about 0.1 eV, so beside a steep edge they take in its tail.", "The rest of the states lies in shells that aren't named, such as most elements' outer s, or in no orbital, as between the atoms. Most metals' empty p shells aren't projected on, so their neighbours' counts and shares take in part of that weight.", "The d shell of La is wide enough to take in part of the neighbours' states, so its weight in the filled states and at the Fermi level can be too high.", "The f shell of La is empty in the free atom, so its count is mixed in from other states, and its weight in the filled states and at the Fermi level depends much on the projection."], "caution": "The crystal's structure or ground state is in some doubt; see the notes after the results.", "structure": {"cell": {"a": 4.33, "b": 5.631, "c": 9.217}, "sites": [["La", "4i", 0, 0, 0.3033], ["Cu", "4g", 0, 0.2539, 0], ["Al", "2b", 0, 0.5, 0.5]], "relaxed_in": "r²SCAN", "starting_structure": "a calculated one from the Alexandria database"}, "values": {"filled_shells": {"La 5d": {"electrons_per_atom": 2.3, "centre_eV": -1.87, "lower_mark_eV": -4.7, "upper_mark_eV": -0.2}, "La 4f": {"electrons_per_atom": 0.2, "centre_eV": -1.44, "lower_mark_eV": -3.7, "upper_mark_eV": -0.1}, "Cu 3d": {"electrons_per_atom": 9.7, "centre_eV": -3.29, "lower_mark_eV": -3.7, "upper_mark_eV": -2.7}, "Al 3p": {"electrons_per_atom": 2.5, "centre_eV": -1.98, "lower_mark_eV": -4.5, "upper_mark_eV": -0.4}}, "states_at_the_fermi_level_per_eV_per_atom": 1.0, "mean_states_per_eV_per_atom_in_ranges_from_the_fermi_level": {"−1.5 to 0 eV": 0.69, "−0.3 to 0 eV": 0.77, "0 to 0.3 eV": 0.92, "0 to 1.5 eV": 0.92}, "shares_at_the_fermi_level_percent": {"La 5d": 61, "Al 3p": 13, "La 4f": 6, "Cu 3d": 5, "the rest": 15}, "states_at_the_fermi_level_per_eV_per_atom_of_its_element": {"La 5d": 1.53, "La 4f": 0.15, "Cu 3d": 0.12, "Al 3p": 0.65}}, "ground_state": {"method": "r²SCAN", "program": "our DFT code", "energy_above_hull_meV_per_atom": 9, "magnetic_order": "none"}, "notes_on_the_results": {"notes": ["Within 1.5 eV of the Fermi level the density of states, per eV and atom and averaged over about 0.1 eV, is highest (1.11) at +1.20 eV. It stays above half of that from −0.93 to +1.43 eV. Within 1.5 eV of the Fermi level it is lowest (0.40) at the upper end of that range.", "The remaining notes are on the crystal's structure and ground state.", "Learned potentials relaxed some other structures of this formula and put them higher, and DFT didn't calculate them, so one may still be lower."]}, "run_times": {"this_property": ["Our DFT code, r²SCAN single point with density of states (5 atoms, 9×9×9 k-mesh, 17×17×17 k-mesh for the density of states): 30 s on 16 vCPUs (AMD EPYC)."]}}